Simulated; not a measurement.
{"formula": "Mn2PdCuSb2", "space_group": "R3m", "property": "magnetic moments under pressure", "method": {"name": "r²SCAN, from cells of slightly less and more volume with the shape and atoms relaxed, at 0 K", "program": "dft", "known_error": "In our tests of r²SCAN on three strongly magnetic metals, the net moment's fall with pressure was within 12% of the measured one in two of them, but three times too small in YFe₂, and in 29 crystals whose d ln m/d ln V was 1 or more, another meta-GGA found no magnetic order in half, and typically differed by a factor of two in the rest."}, "notes": ["r²SCAN can give V, Cr or Mn moments that are too large, or that the real metal lacks, and may then make it far too soft. In one test, on ten metals in which a third or more of the atoms were of those elements and had at least 1 μB, three bulk moduli were 24 to 43% below the measured ones, and the rest within 18%.", "The values leave out spin–orbit coupling.", "The remaining notes are on the crystal's structure and ground state.", "r²SCAN can give a metal moments that are too large, or that the real one lacks, and can choose the wrong order.", "r²SCAN's large moments on Mn made several metals' volumes over 5% too large in our tests."], "values": {"log_moment_slope_with_log_volume": 0.2, "hydrostatic_bulk_modulus_GPa": 93.6}, "structure": {"cell": {"a": 4.346, "c": 21.388}, "sites": [["Mn", "3a", 0, 0, 0], ["Mn", "3a", 0, 0, 0.5], ["Pd", "3a", 0, 0, 0.6249], ["Cu", "3a", 0, 0, 0.1248], ["Sb", "3a", 0, 0, 0.2474], ["Sb", "3a", 0, 0, 0.7513]], "relaxed_in": "r²SCAN", "starting_structure": "a calculated one from the Alexandria database"}, "ground_state": {"method": "r²SCAN", "program": "dft", "energy_above_hull_meV_per_atom": 3, "magnetic_order": "ferromagnetic"}, "notes_on_the_results": {"notes": ["With 2% less and more volume (steps of 0.02 in ln V), and the shape and atoms relaxed, in the same magnetic order, the pressure changes by +1.96 and −1.78 GPa, which is a bulk modulus of 93.6 GPa. Each 1% of volume changes a by 0.34% and c by 0.31%.", "The integral of the spin density's size, which is 1.60 μB per atom, changes by −0.39% when squeezed and by +0.40% when stretched, so d ln m/d ln V is 0.20. The net moment changes by −0.017 and +0.014 μB per formula unit."]}, "run_times": {"this_property": ["r²SCAN relaxation in a fixed cell, 5 runs (6 atoms, 864 k-points, spin-polarised): from 32 s (2 steps) to 72 s (4 steps) on 16 vCPUs (Intel Xeon), summing to 4.0 min."]}}